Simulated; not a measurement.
{"material": "amorphous Sn₆₂Ge₁₆In₁₁Zn₁₁ oxide", "family": "amorphous oxide semiconductors", "design": {"base": "Sn", "second": "In", "second_percent": 11, "third": "Zn", "third_percent": 11, "fourth": "Ge", "fourth_percent": 16}, "nominal_atomic_percent": {"Ge": 5.64, "In": 3.88, "O": 64.73, "Sn": 21.87, "Zn": 3.88}, "method": "One cell of this glass, which learned potentials quenched from the melt and DFT then relaxed. One cell's values scatter about the glass's. Springs kept the hot anions from pairing. So fast a quench leaves more disorder than a real glass has, and the composition may really crystallise or unmix. VASP then calculated the cells in r²SCAN+rVV10 at one k-point, without spin. A cell counts as relaxed if no force is over 0.15 eV/Å. A learned potential proposes how the ions follow a strain or a field, and directions in which it slides are pinned. That can leave one cell's modulus a fifth too high. The moduli are Voigt's averages, an upper bound. Neighbours are counted within 1.32 times the cation's usual distance to its three nearest anions, and their means are over the cations. The mean bond length averages each kind of bond's median. The formation energy is from the elements' crystals and molecules, whose runs had their own cutoff and k-meshes, with no correction. The electrons' responses are plain r²SCAN's. ε∞ is from our DFT code, by perturbation theory on a 3×3×3 mesh, with the cells as VASP had relaxed them. The ions' part of κ is VASP's, with Born charges from a finite field at one k-point. The spectrum is VASP's, of independent electrons on a 3×3×3 mesh, with the empty bands raised by HSE06's shift. Tauc's line is fitted where α is 30,000 to 200,000 per cm, and no gap is given where it ends well below the cells' lowest transitions. The index is at 633 nm, from our DFT code's ε∞, with that spectrum's dispersion.", "check_against_measurements": {"summary": "Against measurements on dense films and bulk glasses of oxides and oxynitrides, this method's mean error, and its root-mean-square error in a change, were: density 1% low and 5% (45 cases); Young's modulus 18% low and 21% (29 cases); index 1% high and 3% (34 cases); dielectric constant κ 3% low and 37% (76 cases); Tauc gap 13% low and 23% (31 cases, and 1 with no value). Over amorphous materials of all sorts, they were 1% high and 2% for 50 bond lengths, and 1% high and 13% for 53 coordination numbers. No formation energy or thermal conductivity was compared. Those cases had ε∞ from VASP's finite field at one k-point, so the index and κ with our DFT code's ε∞ haven't been compared with measurements.", "properties": {"density": {"bar": "met", "least_change_taken_as_resolved": "12%"}, "Young's modulus": {"bar": "missed, with an error in a change of 21% (23% among films), against a bar of 11% and 64% for predicting no change", "least_change_taken_as_resolved": "26%"}, "refractive index": {"bar": "missed, with an error in a change of 4.1% among films, against a bar of 3.5% and 19% for predicting no change", "least_change_taken_as_resolved": "7%"}, "dielectric constant κ": {"bar": "missed, with an error in a change of 37% (45% among films), against a bar of 15% and 90% for predicting no change", "least_change_taken_as_resolved": "57%"}, "mean bond length": {"bar": "missed, with an error in a change of 2.7% among films, against a bar of 2% and 22% for predicting no change", "least_change_taken_as_resolved": "4%"}, "mean coordination number": {"bar": "missed, with an error in a change of 13% (15% among films), against a bar of 10% and 69% for predicting no change", "least_change_taken_as_resolved": "17%"}}}, "atoms_in_the_cell": {"Ge": 6, "In": 4, "O": 66, "Sn": 22, "Zn": 4}, "density_g_per_cm3": 6.28, "youngs_modulus_gpa": 102.618, "mean_coordination": 5.472, "mean_bond_length_angstrom": 2.036, "formation_energy_ev_per_atom": -1.746, "static_dielectric_constant": 15.219, "refractive_index": 2.098, "bulk_modulus_gpa": 84.527, "shear_modulus_gpa": 39.54, "electronic_dielectric_constant": 4.19, "hse06_gap_between_levels_at_gamma_ev": 2.345, "failures": [], "structure_from_the_learned_potential": {"cubic_cell_side_angstrom": 10.874, "positions_angstrom": {"Ge": [[1.078, 3.038, 0.027], [0.705, 4.441, 3.062], [5.863, 7.873, 10.751], [4.112, 2.64, 1.261], [8.71, 3.774, 0.254], [3.611, 5.266, 7.425]], "In": [[1.317, 10.307, 10.261], [10.276, 3.983, 8.484], [3.01, 9.321, 1.971], [6.345, 4.725, 9.109]], "O": [[2.243, 6.383, 7.672], [5.743, 8.414, 3.75], [0.531, 1.303, 0.034], [8.986, 2.108, 1.085], [4.018, 2.444, 3.02], [7.129, 2.854, 10.416], [6.627, 6.395, 10.35], [5.495, 8.989, 9.468], [8.791, 7.548, 2.873], [0.36, 8.856, 3.72], [3.295, 3.616, 6.862], [1.419, 0.395, 8.283], [5.767, 3.306, 5.316], [9.742, 9.983, 1.446], [10.793, 5.904, 2.346], [7.995, 4.739, 1.479], [10.114, 4.049, 3.989], [10.309, 10.068, 9.443], [7.162, 8.67, 0.86], [7.355, 5.197, 4.357], [3.29, 10.423, 10.864], [4.71, 5.831, 3.32], [10.603, 0.161, 5.872], [3.919, 1.659, 8.497], [3.773, 9.802, 7.394], [9.586, 1.173, 3.581], [6.96, 5.618, 7.209], [1.126, 5.854, 5.137], [4.427, 7.673, 0.873], [8.38, 0.008, 7.589], [9.104, 7.476, 5.787], [6.139, 8.558, 6.441], [2.09, 5.695, 0.177], [7.028, 0.012, 2.536], [4.306, 5.875, 5.944], [3.181, 8.272, 5.382], [10.644, 6.208, 8.593], [10.467, 4.081, 10.7], [1.353, 2.578, 4.333], [8.15, 8.353, 9.06], [7.575, 0.194, 10.455], [6.617, 2.927, 7.702], [5.953, 0.377, 8.111], [0.255, 2.441, 6.928], [0.473, 8.39, 6.646], [3.226, 1.237, 5.908], [9.415, 2.076, 8.839], [4.395, 5.182, 8.95], [1.296, 8.591, 0.843], [2.674, 7.397, 2.78], [9.994, 7.496, 0.08], [6.867, 2.505, 2.947], [2.819, 2.86, 0.186], [1.337, 3.352, 9.097], [5.121, 1.375, 0.631], [8.453, 4.701, 9.496], [1.588, 0.311, 2.456], [4.89, 4.257, 1.345], [3.785, 10.368, 3.671], [0.69, 3.055, 1.865], [1.904, 8.516, 9.181], [2.421, 4.837, 3.066], [5.862, 0.506, 5.353], [8.405, 2.297, 5.607], [9.56, 4.667, 6.614], [8.217, 9.886, 4.563]], "Sn": [[5.022, 1.92, 6.672], [7.391, 8.927, 2.881], [7.551, 0.982, 4.269], [10.309, 0.493, 7.864], [2.399, 8.386, 7.245], [2.711, 1.202, 3.925], [7.044, 1.454, 1.129], [7.53, 1.438, 8.823], [10.681, 6.413, 6.515], [10.03, 9.225, 5.204], [4.867, 9.48, 5.226], [10.608, 1.031, 1.875], [2.995, 6.383, 4.51], [8.808, 9.429, 10.581], [10.643, 7.939, 2.082], [7.569, 4.113, 6.097], [3.536, 5.94, 1.57], [0.986, 7.004, 10.084], [2.156, 2.158, 7.635], [5.77, 4.152, 3.421], [10.409, 2.317, 5.056], [4.35, 10.621, 9.179]], "Zn": [[7.111, 7.039, 5.889], [8.852, 5.487, 3.007], [7.031, 9.394, 7.877], [8.618, 6.612, 9.67]]}}, "structure_relaxed_by_dft": {"cubic_cell_side_angstrom": 10.845, "positions_angstrom": {"Ge": [[1.082, 3.06, 0.041], [0.731, 4.415, 3.105], [5.842, 7.842, 10.71], [4.115, 2.623, 1.236], [8.68, 3.781, 0.278], [3.607, 5.261, 7.395]], "In": [[1.317, 10.284, 10.245], [10.241, 3.972, 8.472], [3.025, 9.287, 1.97], [6.302, 4.679, 9.122]], "O": [[2.233, 6.378, 7.613], [5.684, 8.409, 3.701], [0.533, 1.313, 0.026], [8.959, 2.105, 1.079], [4.012, 2.427, 2.993], [7.087, 2.843, 10.389], [6.606, 6.359, 10.326], [5.472, 8.962, 9.431], [8.771, 7.525, 2.867], [0.359, 8.825, 3.737], [3.284, 3.615, 6.816], [1.429, 0.393, 8.26], [5.748, 3.314, 5.284], [9.712, 9.954, 1.45], [10.791, 5.884, 2.355], [7.941, 4.715, 1.525], [10.068, 4.035, 3.989], [10.287, 10.028, 9.415], [7.132, 8.645, 0.855], [7.343, 5.223, 4.377], [3.287, 10.387, 0.01], [4.737, 5.838, 3.291], [10.592, 0.167, 5.851], [3.916, 1.677, 8.475], [3.768, 9.791, 7.387], [9.558, 1.168, 3.576], [6.934, 5.602, 7.231], [1.126, 5.816, 5.096], [4.394, 7.644, 0.849], [8.367, 0.01, 7.544], [9.073, 7.443, 5.771], [6.124, 8.526, 6.4], [2.077, 5.653, 0.178], [7.013, 0.004, 2.521], [4.334, 5.874, 5.921], [3.161, 8.257, 5.37], [10.611, 6.19, 8.569], [10.437, 4.104, 10.694], [1.346, 2.612, 4.325], [8.131, 8.328, 9.016], [7.567, 0.183, 10.418], [6.592, 2.917, 7.679], [5.943, 0.376, 8.087], [0.253, 2.446, 6.915], [0.461, 8.378, 6.644], [3.2, 1.236, 5.887], [9.401, 2.061, 8.833], [4.357, 5.156, 8.938], [1.294, 8.564, 0.848], [2.655, 7.375, 2.769], [9.952, 7.467, 0.085], [6.849, 2.489, 2.932], [2.827, 2.852, 0.16], [1.334, 3.364, 9.074], [5.111, 1.341, 0.596], [8.421, 4.671, 9.477], [1.562, 0.31, 2.469], [4.902, 4.24, 1.312], [3.774, 10.355, 3.657], [0.7, 3.05, 1.872], [1.898, 8.481, 9.17], [2.459, 4.811, 3.068], [5.844, 0.513, 5.339], [8.371, 2.292, 5.602], [9.53, 4.65, 6.597], [8.184, 9.856, 4.556]], "Sn": [[5.001, 1.929, 6.638], [7.362, 8.891, 2.873], [7.528, 0.977, 4.257], [10.29, 0.487, 7.847], [2.383, 8.391, 7.233], [2.697, 1.215, 3.905], [7.028, 1.435, 1.116], [7.515, 1.431, 8.793], [10.657, 6.389, 6.488], [9.989, 9.202, 5.207], [4.844, 9.464, 5.209], [10.576, 1.03, 1.863], [3.013, 6.372, 4.493], [8.789, 9.383, 10.554], [10.628, 7.912, 2.093], [7.542, 4.106, 6.103], [3.533, 5.913, 1.56], [0.969, 6.978, 10.078], [2.152, 2.168, 7.621], [5.802, 4.164, 3.384], [10.37, 2.312, 5.052], [4.353, 10.617, 9.177]], "Zn": [[7.062, 6.984, 5.853], [8.857, 5.48, 3.026], [7.001, 9.361, 7.84], [8.597, 6.581, 9.585]]}}, "run_times": ["r²SCAN response to a field in our DFT code, 4 runs (99 to 102 atoms): 27 to 35 s each on one H100."]}